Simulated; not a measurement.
{"formula": "AgScP2S6", "space_group": "P-31c", "property": "electronic permittivity and Born charges", "method": {"name": "HSE06 perturbation theory, with the ions held, on the structure from r²SCAN+rVV10", "program": "dft", "known_error": "In our tests of HSE06 on 19 crystals without moments, the electronic permittivity was typically 2% from the measured one, and at worst 35% too low."}, "notes": ["The indices and the reflectance, at normal incidence, hold well below the gap and above the vibrations, and the polarisability is by Clausius and Mossotti's relation. A single permittivity is a mean over directions, and the single index and the reflectance follow from the mean electronic permittivity. The principal indices are listed lowest first, and the birefringence is their spread.", "Tensors have x along a and y in the plane of a and b, and a Born tensor is that of the atom at its site's listed position, with a row for each direction of the field.", "The structure's stability wasn't tested in HSE06.", "The remaining notes are on the crystal's structure and ground state.", "r²SCAN+rVV10 puts Cu's and Ag's filled d levels too high, so such a compound's gap is typically 0.6 to 1.1 eV too narrow, and can close."], "structure": {"cell": {"a": 6.163, "c": 12.914}, "sites": [["Ag", "2c", "1/3", "2/3", 0.25], ["Sc", "2a", 0, 0, 0.25], ["P", "4f", "1/3", "2/3", 0.6644], ["S", "12i", 0.0303, 0.3383, 0.621]], "relaxed_in": "r²SCAN+rVV10", "starting_structure": "a measured one from the Crystallography Open Database"}, "values": {"electronic_permittivity": 5.67, "refractive_index": 2.38, "principal_refractive_indices": [2.071, 2.522, 2.522], "birefringence": 0.451, "reflectance_below_the_gap": 0.167, "electronic_polarisability_Å3_per_formula_unit": 30.9, "electronic_permittivity_tensor": [[6.36, 0, 0], [0, 6.36, 0], [0, 0, 4.29]], "born_charges_e": [{"site": "Ag", "mean": 1.2, "tensor": [[1.4, 0, 0], [0, 1.4, 0], [0, 0, 0.82]]}, {"site": "Sc", "mean": 3.23, "tensor": [[3.86, 0, 0], [0, 3.86, 0], [0, 0, 1.97]]}, {"site": "P", "mean": 2.26, "tensor": [[3.07, -0.33, 0], [0.33, 3.07, 0], [0, 0, 0.64]]}, {"site": "S", "mean": -1.49, "tensor": [[-1.3, -0.21, -0.06], [-0.16, -2.5, 0.33], [-0.08, 0.06, -0.68]]}]}, "ground_state": {"method": "r²SCAN+rVV10", "program": "dft", "energy_above_hull_meV_per_atom": 0, "magnetic_order": "none"}, "notes_on_the_results": {"notes": ["The field's k-mesh was a little too coarse. So the response is corrected by two thirds of the change that r²SCAN shows from that mesh to a converged one, since HSE06's electronic permittivity changed by about that share in our tests. Uncorrected, its mean is 5.52."]}, "run_times": {"this_property": ["HSE06 single point (20 atoms, 12 k-points): 26 s on 16 vCPUs (AMD EPYC).", "HSE06 DFPT permittivity and Born charges with their ground state (20 atoms, 12 k-points): 8.0 min on 16 vCPUs (Intel Xeon).", "r²SCAN DFPT permittivity and Born charges with their ground state, 2 runs (20 atoms): 19 s (12 k-points) and 3.7 min (48 k-points, 288-point k-mesh for the field's response in a reduced basis) on 16 vCPUs (AMD EPYC).", "Together these used 3.3 vCPU-hours."]}}